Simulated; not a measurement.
{"formula": "Fr2NaMoCl6", "space_group": "Fm-3m", "property": "effective masses", "method": {"name": "r²SCAN+U+rVV10 without spin–orbit coupling or phonons, as the bare bands' conductivity masses, averaged over each edge's carriers at 300 K", "program": "The DFT code and BoltzTraP2 26.3.1"}, "notes": ["The distance to the next band is the least at one k-point, among the states within 0.1 eV of the edge.", "The masses are averaged over magnetic domains.", "Spin–orbit coupling on its heavy atoms can change the masses markedly.", "The moments are held in their order, which a real crystal may have lost at 300 K. Another order, even of nearly the same energy, can halve or double a heavy mass.", "These masses can depend strongly on the U, and with the same U two codes differed by a quarter in one of our tests. Real carriers in such a crystal may hop as small polarons, which are left out.", "The remaining notes are on the crystal's structure and ground state.", "Nearly all the compounds of Fr from which the hull is built are copies of like elements' compounds, so a missing competing phase is likelier than usual.", "r²SCAN+U+rVV10 can choose the wrong magnetic order, or give one to a crystal that really has none."], "caution": "Some of these results are doubtful; see the notes after them.", "structure": {"cell": {"a": 10.448}, "sites": [["Fr", "8c", 0.25, 0.25, 0.25], ["Na", "4a", 0, 0, 0], ["Mo", "4b", 0.5, 0.5, 0.5], ["Cl", "24e", 0.2629, 0, 0]], "relaxed_in": "r²SCAN+U+rVV10 (U = 2.7 eV on Mo)", "starting_structure": "a guess, made by putting other elements into another crystal's structure, with its cell estimated from like compounds, by learned potentials and a fit to DFT's volumes"}, "values": {"electron_mass_mₑ": 1.1, "electron_density_of_states_mass_mₑ": 1.1, "effective_density_of_conduction_states_at_300_K_per_cm3": 3.1e+19, "distance_to_the_next_conduction_band_of_its_spin_eV": 0.23, "hole_mass_mₑ": 3.3, "hole_density_of_states_mass_mₑ": 4.1, "effective_density_of_valence_states_at_300_K_per_cm3": 2.1e+20, "distance_to_the_next_valence_band_of_its_spin_eV": 0.08}, "ground_state": {"method": "r²SCAN+U+rVV10", "program": "dft", "energy_above_hull_meV_per_atom": 0, "magnetic_order": "antiferromagnetic"}, "notes_on_the_results": {"notes": ["The magnetic cell is twice as large as the crystal's primitive cell. That folds the bands, so the next band can be the same one, brought from another wavevector.", "The remaining notes are on the crystal's structure and ground state.", "The spins lie 7.4 Å or more apart and hardly couple, so they would be paramagnetic at all but the lowest temperatures.", "The gap in r²SCAN+U+rVV10 may be too narrow, but a U on Mo or W can also open a gap in a crystal that is really a metal."], "on_the_method": {"known_error": "We have no test on magnets or on bands as narrow as its holes', whose masses depend strongly on the functional and the U, and whose real carriers often hop as small polarons."}}, "run_times": {"this_property": ["r²SCAN+U+rVV10 single point with band energies, 5 runs (20 atoms, 64 k-points, spin-polarised): from 47 s (bands at 18 k-points) to 3.4 min (bands at 320 k-points) on 16 vCPUs (Intel Xeon), summing to 10 min.", "BoltzTraP2, band interpolation and Boltzmann transport (20 atoms, 10 bands, 219 irreducible k-points): 2 s on 4 vCPUs (AMD EPYC).", "Together these used 2.8 vCPU-hours."]}}